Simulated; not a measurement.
{"material": "P4mm BaTiO₃(110), distorted by relaxation, on monolayer MoSe₂", "what": "A dielectric film's permittivity, and the inverse capacitance of its ideal interface, calculated in r²SCAN+rVV10", "check_against_measurements": "The interface capacitance from this method failed its check against measurements, so it is only an ideal, abrupt interface's and shouldn't be taken for a real device's. On six measured capacitors it did worse than guessing, being about 60 m²/F too low for two of amorphous Al₂O₃, for which sapphire stood in, and from 7 too low to 9 too high for the others. The permittivities were far better than guessing, but also missed the bars that were set beforehand: the static one through a few crystals with soft modes, and the electronic one narrowly.", "cell": {"method": "Both lattices are from r²SCAN+rVV10 in VASP, and the channel is strained to fit the film. This is the pair's smallest fit, whose faces needn't be those that would grow. The learned potential PET-MAD, with D3's dispersion, relaxed 32 placings and chose the endings and how the two lie, on a thicker channel that was then cut to one layer. r²SCAN+rVV10 in our DFT code then relaxed the stack to 0.01 eV/Å, within any symmetry that it nearly had, and with the channel's furthest plane of atoms held where that potential left it. The DFT runs have no spin. It wasn't searched for unstable modes, and nothing tests whether the two would react.", "film": {"bulk_lattice_lengths_A": [3.976, 3.976, 4.038], "atoms": 160, "thickness_between_outer_atoms_A": 22.1, "plane_at_the_interface_before_relaxing": "4 O"}, "channel": {"bulk_lattice_lengths_A": [3.31, 3.31, 13.126], "atoms": 30, "thickness_between_outer_atoms_A": 3.4, "plane_at_the_interface_before_relaxing": "10 Se", "strain_in_the_plane": "−1.9% and −2.4%"}, "shortest_distance_across": "3.04 Å, from the channel's Se to the film's O"}, "warnings": ["The film meets the channel with a bare cut of its crystal, whose atoms lack neighbours. A real, passivated face may lie further off, and each Å of vacuum adds 11.3 m²/F.", "Some of these results are doubtful; see the notes after them."], "definitions": "The permittivity is along the film's normal. For a film of thickness t, 1/C per area is t/(ε ε₀) plus this one interface's inverse capacitance, and a capacitor's other interface adds its own. t counts from where the film would begin if all its atoms had the density of its middle, and each Å by which that plane is moved into the film adds 11.29/ε m²/F. A negative value only means that the film acts thinner than t. The added oxide thickness is the same quantity in Å of SiO₂. The channel's quantum capacitance is left out, and is a further term in series, which can be far larger. Here t counts from 2.37 Å above the channel's highest atom. Our DFT code's own output counts t from the input's dielectric_boundary, midway between the two sides, so it prints another value.", "with_relaxed_ions": {"method": "r²SCAN+rVV10, on 6×3 k-points with 0.026 eV of Fermi–Dirac smearing. A charged sheet over the film draws in 3×10¹² electrons per cm², and the values come from a straight line through the potential's change in the film. The ions relax in its field, at 0 K, with the film free along its normal and in shear but clamped in its plane. Constant forces cancel those that the first relaxation left.", "program": "Our DFT code (PAW, 500 eV)", "known_error": "The permittivity was a median of 4% from measurements at room temperature, on 39 crystals, but four of the five measured above 30 came out 18 to 110% too high. The inverse capacitance failed its check, and in trials on about 40 stacks a thicker film, a tighter relaxation or an electrode's finer k-mesh moved it by up to 0.8 m²/F, but for one that then fell into another structure.", "warnings": ["Some of these results are doubtful; see the notes after them."], "why_null": "The film is too thin or uneven for one permittivity, which varies by 38% in its middle. The bulk crystal is unstable at 0 K in this functional, so the static permittivity depends on how the film has distorted.", "errors_from_the_lines_bend_and_any_leak_alone": {"permittivity": 90.0, "inverse_capacitance_m2_per_F": 0.2}, "static_permittivity": null, "inverse_interface_capacitance_m2_per_F": 7.6, "added_oxide_thickness_A": 2.6, "notes_on_the_results": {"warnings": ["The gate stack's results may be inaccurate because the permittivity varies by 38.2% near the middle of the film. Use a thicker film of one material.", "So high a permittivity rests on a soft mode, and is very sensitive to the lattice and the temperature."]}}, "with_frozen_ions": {"method": "r²SCAN+rVV10, on 6×3 k-points with 0.026 eV of Fermi–Dirac smearing. A charged sheet over the film draws in 3×10¹² electrons per cm², and the values come from a straight line through the potential's change in the film. The ions are frozen.", "program": "Our DFT code (PAW, 500 eV)", "known_error": "The permittivity was 5% too high on average, against 36 measured crystals. This inverse capacitance wasn't compared with measurements. A k-mesh twice as fine moved it by up to 0.3 m²/F on ten electrodes. VASP repeated it within 0.5 on five of the six stacks that had a value in both codes.", "warnings": ["Some of these results are doubtful; see the notes after them."], "errors_from_the_lines_bend_and_any_leak_alone": {"permittivity": 0.03, "inverse_capacitance_m2_per_F": 0.1}, "electronic_permittivity": 5.59, "inverse_interface_capacitance_m2_per_F": 9.2, "added_oxide_thickness_A": 3.2, "notes_on_the_results": {"warnings": ["The gate stack's results may be far off because 0.2% of the carriers leaked into the film. Try fewer carriers or a smaller smearing width. If the film atoms closest to the channel are conducting, move dielectric_boundary past them."]}}, "bulk_crystal": {"method": "The dielectric response of the film's bulk crystal in r²SCAN+rVV10, along the film's normal, at 0 K and in a fixed cell", "program": "our DFT code", "known_error": "Against measurements, the electronic value was 5% too high on average (41 crystals). The static one was a median of 5% off (43), but up to 60% too high where a mode is soft, and over three times too high in rutile.", "why_null": "The crystal has an unstable mode at 0 K, and so no static permittivity.", "pressure_at_this_lattice_GPa": 0.0, "static_permittivity": null, "electronic_permittivity": 5.81}, "structure": {"about": "As relaxed above. The first 160 atoms are the film's.", "cell_in_the_plane_A": [[0.0, 5.623], [-16.152, 0.0]], "symbols": "O Ba Ti O O O Ba Ti O O O Ba Ti O O O Ba Ti O O O Ba Ti O O O Ba Ti O O O Ba Ti O O O Ba Ti O O O Ba Ti O O O Ba Ti O O O Ba Ti O O O Ba Ti O O O Ba Ti O O O Ba Ti O O O Ba Ti O O O Ba Ti O O O Ba Ti O O O Ba Ti O O O Ba Ti O O O Ba Ti O O O Ba Ti O O O Ba Ti O O O Ba Ti O O O Ba Ti O O O Ba Ti O O O Ba Ti O O O Ba Ti O O O Ba Ti O O O Ba Ti O O O Ba Ti O O O Ba Ti O O O Ba Ti O O Se Mo Se Se Mo Se Se Mo Se Se Mo Se Se Mo Se Se Mo Se Se Mo Se Se Mo Se Se Mo Se Se Mo Se", "positions_A": "-9.98 4.42 34.08; -11.97 3.05 33.06; -9.93 5.63 32.83; -7.98 0.34 32.90; -9.99 1.78 31.60; -9.98 4.52 31.41; -11.96 5.83 30.08; -9.87 2.93 30.13; -8.01 3.06 30.13; -9.99 4.47 28.65; -9.99 1.65 28.74; -11.95 3.00 27.29; -9.88 0.12 27.27; -8.01 0.24 27.27; -9.99 1.67 25.86; -9.99 4.48 25.87; -11.95 0.19 24.45; -9.87 2.94 24.46; -8.01 3.05 24.46; -9.99 4.47 23.02; -9.99 1.66 23.07; -11.95 3.00 21.64; -9.87 0.13 21.63; -8.01 0.23 21.63; -9.99 1.67 20.22; -9.99 4.48 20.23; -11.95 0.19 18.80; -9.88 2.93 18.82; -8.01 3.05 18.82; -9.99 4.46 17.34; -9.99 1.66 17.44; -11.96 3.02 16.02; -9.87 5.75 15.96; -8.01 0.25 15.96; -9.98 1.72 14.68; -10.00 4.61 14.47; -11.97 0.23 13.00; -9.92 2.85 13.28; -7.98 3.16 13.21; -9.98 1.66 12.01; -5.94 4.42 34.08; -7.94 3.05 33.06; -5.90 5.63 32.83; -3.94 0.34 32.90; -5.95 1.78 31.60; -5.94 4.52 31.41; -7.92 5.83 30.08; -5.83 2.93 30.12; -3.97 3.06 30.13; -5.95 4.47 28.65; -5.95 1.65 28.74; -7.91 3.00 27.29; -5.84 0.12 27.27; -3.97 0.24 27.27; -5.95 1.67 25.86; -5.95 4.48 25.87; -7.91 0.19 24.45; -5.83 2.94 24.46; -3.98 3.05 24.46; -5.95 4.47 23.02; -5.95 1.66 23.07; -7.91 3.00 21.64; -5.83 0.13 21.63; -3.98 0.23 21.63; -5.95 1.67 20.22; -5.95 4.48 20.23; -7.91 0.19 18.80; -5.84 2.93 18.82; -3.97 3.05 18.82; -5.95 4.46 17.34; -5.95 1.66 17.44; -7.92 3.02 16.02; -5.83 5.75 15.97; -3.97 0.24 15.97; -5.94 1.72 14.69; -5.95 4.61 14.47; -7.94 0.24 12.99; -5.89 2.84 13.28; -3.93 3.15 13.20; -5.94 1.64 12.02; -1.90 4.42 34.08; -3.90 3.05 33.06; -1.86 5.63 32.83; 0.10 0.34 32.90; -1.92 1.78 31.60; -1.91 4.52 31.41; -3.88 5.83 30.08; -1.79 2.93 30.12; 0.07 3.06 30.13; -1.91 4.47 28.65; -1.91 1.65 28.74; -3.87 3.00 27.29; -1.80 0.12 27.27; 0.07 0.24 27.27; -1.91 1.67 25.86; -1.91 4.48 25.87; -3.87 0.19 24.45; -1.79 2.94 24.46; 0.06 3.05 24.46; -1.91 4.47 23.03; -1.91 1.66 23.07; -3.87 3.00 21.64; -1.79 0.13 21.63; 0.06 0.23 21.63; -1.91 1.67 20.22; -1.91 4.48 20.23; -3.87 0.19 18.81; -1.80 2.93 18.82; 0.07 3.05 18.82; -1.91 4.46 17.35; -1.91 1.66 17.45; -3.88 3.02 16.02; -1.79 5.74 15.97; 0.07 0.24 15.97; -1.90 1.71 14.70; -1.92 4.59 14.49; -3.90 0.22 13.02; -1.86 2.81 13.27; 0.09 3.14 13.19; -1.91 1.57 12.04; -14.02 4.42 34.08; 0.14 3.05 33.06; -13.97 5.63 32.83; -12.02 0.34 32.90; -14.03 1.78 31.60; -14.02 4.52 31.41; -16.00 5.83 30.08; -13.91 2.93 30.12; -12.05 3.06 30.13; -14.03 4.47 28.65; -14.02 1.65 28.74; -15.99 3.00 27.29; -13.91 0.12 27.27; -12.05 0.24 27.27; -14.03 1.67 25.86; -14.03 4.48 25.87; -15.99 0.19 24.45; -13.91 2.94 24.46; -12.05 3.05 24.46; -14.03 4.47 23.03; -14.03 1.66 23.07; -15.99 3.00 21.64; -13.91 0.13 21.63; -12.05 0.23 21.63; -14.03 1.67 20.22; -14.03 4.48 20.23; -15.99 0.19 18.81; -13.91 2.93 18.82; -12.05 3.05 18.82; -14.02 4.46 17.35; -14.02 1.66 17.45; -16.00 3.02 16.02; -13.90 5.74 15.96; -12.05 0.24 15.96; -14.02 1.71 14.69; -14.04 4.59 14.49; 0.14 0.21 13.03; -13.97 2.82 13.27; -12.04 3.15 13.20; -14.02 1.58 12.03; -16.11 0.27 6.06; -1.58 4.94 7.73; -16.11 0.25 9.41; -3.18 0.25 6.04; -4.81 4.91 7.69; -3.22 0.24 9.39; -1.57 3.06 6.05; -3.19 2.12 7.73; -1.59 3.08 9.41; -6.42 0.23 6.01; -8.04 4.90 7.67; -6.44 0.22 9.36; -4.80 3.04 6.02; -6.42 2.10 7.70; -4.82 3.06 9.39; -9.65 0.24 6.01; -11.26 4.92 7.70; -9.63 0.21 9.36; -8.04 3.02 6.00; -9.65 2.10 7.70; -8.03 3.04 9.38; -12.89 0.26 6.05; -14.49 4.94 7.73; -12.86 0.24 9.40; -11.28 3.04 6.03; -12.88 2.12 7.74; -11.25 3.06 9.40; -14.50 3.07 6.06; -16.11 2.14 7.75; -14.49 3.08 9.42"}, "notes_on_the_results": {"warnings": ["In the film's middle, bonds have changed by 0.06 Å rms and the spacing by +0.4%. So it is no longer quite the named crystal."]}, "run_times": ["structure search with the learned potential PET-MAD and D3 (220 atoms): 360 s on 16 vCPUs (Intel Xeon).", "r²SCAN+rVV10 relaxation of the stack in our DFT code (190 atoms): 2,020 s on 32 vCPUs (AMD EPYC).", "r²SCAN+rVV10 gating of the stack with frozen ions in our DFT code (190 atoms): 1,243 s on 60 vCPUs (Intel Xeon).", "r²SCAN+rVV10 gating of the stack with relaxed ions in our DFT code (190 atoms): 16,791 s on 60 vCPUs (Intel Xeon).", "r²SCAN+rVV10 dielectric response of the bulk crystal in our DFT code (5 atoms): 34 s on 16 vCPUs (AMD EPYC)."]}